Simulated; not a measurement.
{"formula": "ScAlTeO6", "space_group": "P-31c", "property": "effective masses", "method": {"name": "r²SCAN without spin–orbit coupling or phonons, as the bare bands' conductivity masses, averaged over each edge's carriers at 300 K", "program": "The DFT code and BoltzTraP2 26.3.1", "known_error": "We have no test on bands as narrow as its holes', whose masses depend strongly on the functional, and whose real carriers often hop as small polarons, while in our tests the electrons' masses of 12 semiconductors were 8% off HSE06's."}, "notes": ["A carrier's mass is the harmonic mean over directions.", "The distance to the next band is the least at one k-point, among the states within 0.1 eV of the edge.", "Coordinates of k are in the reciprocal axes of the conventional cell.", "The remaining notes are on the crystal's structure and ground state.", "The gap in r²SCAN is typically 20 to 30% too narrow, by our tests."], "values": {"electron_mass_mₑ": 1.2, "electron_masses_by_direction_mₑ": {"in the ab plane": 1.3, "along c": 1.2}, "electron_density_of_states_mass_mₑ": 2.7, "effective_density_of_conduction_states_at_300_K_per_cm3": 1.1e+20, "conduction_bottom_at": "M", "distance_to_the_next_conduction_band_eV": 0.48, "hole_mass_mₑ": 3.5, "hole_masses_by_direction_mₑ": {"in the ab plane": 5.9, "along c": 1.9}, "hole_density_of_states_mass_mₑ": 13, "effective_density_of_valence_states_at_300_K_per_cm3": 1.2e+21, "valence_top_at": "near k = (0.31, 0, 0)", "distance_to_the_next_valence_band_eV": 0.0}, "structure": {"cell": {"a": 4.957, "c": 9.149}, "sites": [["Sc", "2b", 0, 0, 0], ["Al", "2c", "1/3", "2/3", 0.25], ["Te", "2d", "2/3", "1/3", 0.25], ["O", "12i", 0.0026, 0.355, 0.1361]], "relaxed_in": "r²SCAN", "starting_structure": "a calculated one from the Alexandria database"}, "ground_state": {"method": "r²SCAN", "program": "dft", "energy_above_hull_meV_per_atom": 24, "magnetic_order": "none"}, "notes_on_the_results": {"notes": ["The valence band comes within 0.02 eV of its top at a point near k = (0.19, 0.19, 0.04) too."]}, "run_times": {"this_property": ["r²SCAN single point with band energies, 2 runs (18 atoms, 75 k-points): 6 s (bands at 1 k-point) and 12 s (bands at 44 k-points) on 4 vCPUs (AMD EPYC).", "r²SCAN single point with band energies, 4 runs (18 atoms, 75 k-points): from 10 s (bands at 258 k-points) to 18 s (bands at 320 k-points) on 16 vCPUs (AMD EPYC), summing to 61 s.", "BoltzTraP2, band interpolation and Boltzmann transport (18 atoms, 8 bands, 538 irreducible k-points): 7 s on 4 vCPUs (AMD EPYC).", "Together these used 18 vCPU-minutes."]}}